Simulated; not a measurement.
{"property": "adsorption energy", "adsorbate": "AlMeCl2", "adsorbate_name": "dichloro(methyl)aluminium", "adsorbate_formula": "CH3AlCl2", "surface": "amorphous SiO₂ with 4.1 OH per nm²", "series": ["Adsorption of the methylaluminium chlorides on amorphous SiO₂ with 4.1 OH per nm², changing the number of Cl", "Adsorption of compounds of Al on amorphous SiO₂ with 4.1 OH per nm², changing the ligands", "Adsorption of AlMeCl2 on hydroxylated amorphous oxides, changing the oxide", "Adsorption of AlMeCl2 on hydroxylated SiO₂, changing its form and face", "Adsorption of AlMeCl2 on the metals, nitrides and oxides that meet in selective deposition, changing the surface"], "definition": "The energy of the slab with one adsorbate, less those of the relaxed clean slab and the free adsorbate, so that a negative one means binding. It has no zero-point, thermal or spin–orbit term.", "method": "Plane-wave PAW DFT, with a dipole correction and Gaussian smearing of 0.01 eV, extrapolated to none. r²SCAN+rVV10 relaxed the slabs at a cutoff of 570 eV with the Γ point. rev-vdW-DF2, RPBE-D3, HSE06-D3 and ωB97M-V are self-consistent single points on those structures, at 510 eV (570 for ωB97M-V). D3 is the dftd3 library's, with zero damping for RPBE and Becke–Johnson damping for HSE06. The free adsorbate is in a box, at Γ. The DFT code's cutoffs are the middle of a smooth edge, and its single points have its search for lower electronic states. The slab's runs have no spin, and that with the adsorbate was tested for a magnetic state.", "slab": "The slab was cut from a glass that the learned potential PET-MAD-S 1.6 quenched from the melt, and that r²SCAN+rVV10 relaxed to zero stress. Its lower part is held, and the cut bonds there are capped with H or OH. That potential chose which silanols to condense, and annealed the top, and r²SCAN+rVV10 then chose among several forms. Its cell has 60 O, 29 Si and 12 H, and one adsorbate on one side, which is 0.69 per nm².", "search": "The learned potential PET-MAD with D3 and another learned potential proposed poses from 240 starts and 48 further moves. DFT took a few steps in 10 trials, and went on to relax 3. The search was for the whole molecule, and didn't look for its reactions, whose products may lie much lower. Starts were put in contact, so a barrier may lie between the gas and a structure here.", "known_errors": "Against 14 measured energies of small molecules on hydroxylated silica, r²SCAN+rVV10 failed our check. It missed them by 0.51 eV on average (95% of their mean), mostly binding too strongly, and changes between like cases by 0.30 eV (326%). The other methods' errors in the energies were 83% in rev-vdW-DF2, 78% in RPBE-D3, 101% in HSE06-D3 and 93% in ωB97M-V. All but one of those cases set a powder against the best site of a small patch of glass, which has deep hollows and strained Si. They leave out additions across a Si–O bond, by a rule made after the first results. On quartz, the one crystal, r²SCAN+rVV10's error was 5%. None of those adsorbates had Al or Cl. In 76 adsorptions of molecules on silicon and, less often, its oxide and nitride, mostly weak ones, the mean differences from our values corrected to CCSD(T) were 8% (0.05 eV) for r²SCAN+rVV10, 10% for rev-vdW-DF2, 12% for ωB97M-V, 15% for RPBE-D3 and 17% for HSE06-D3. In 70 random cases, two searches that were at least as thorough as this one differed by over 0.05 eV in five (by up to 1.2 eV, or about 50%), and in a sixth only one of them found a minimum with the molecule whole. So a lower structure is missed in a few per cent or more. In 25 cases, 1.3 to 2 times the area moved the energy by 0.02 eV on average (1%), and 0.19 at most. In 27 cases on nine crystalline faces, a slab half as thick again moved it by 0.01 eV on average (1%) and 0.08 at most, but on rutile TiO₂(110) the thickness moved it by up to 0.3 eV (12%). ", "notes": ["This is one patch of 1.5 nm² of one glass, whose sites differ from each other and from other patches'. It has strained small rings, and hollows about 5 Å deep.", "The energies count from a single molecule, but its vapour can be largely dimers or larger clusters, from which it would bind less strongly.", "The energies here count from a higher, metastable form."], "adsorption_energy_eV": {"r²SCAN+rVV10": -1.74, "rev-vdW-DF2": -1.55, "RPBE-D3": -1.42, "HSE06-D3": -1.75, "ωB97M-V": -1.64}, "agreement": "The 5 functionals agree on the sign. They span 0.33 eV, or 19% of r²SCAN+rVV10's value.", "log10_of_the_desorption_rate_per_s": {"about": "Only an estimate, which takes the binding energy for the barrier. Its prefactor of 1e16 per second is assumed, and could be off by two or three powers of ten. Each 0.1 eV of error in the energy is about another, and r²SCAN+rVV10 mostly binds too strongly, so the true rate is probably higher, and may lie outside the range. A reaction may come first.", "150 °C": {"r²SCAN+rVV10": -5, "range_over_the_functionals": [-5, -1]}, "300 °C": {"r²SCAN+rVV10": 1, "range_over_the_functionals": [1, 4]}}, "in_r²SCAN+rVV10": {"geometry": {"about": "A bond here is a distance within 0.4 Å of the sum of two covalent radii, or 0.3 Å with H.", "binding": "Its Al is bonded to 1 O of the surface. It accepts 3 hydrogen bonds.", "bonds_to_the_surface": {"adsorbate Al (which had bonds to 1 C and 2 Cl) to surface O (which had bonds to 1 H and 1 Si)": {"ang": [1.87], "bond_index_ICOBI": [0.41]}}, "hydrogen_bonds_ang": [{"surface O–H···Cl": 2.28}, {"surface O–H···Cl": 2.33}, {"surface O–H···Cl": 2.38}], "height_of_its_lowest_Cl_over_the_outermost_O_ang": 1.72, "its_most_changed_bonds_free_and_adsorbed_ang": {"Al–Cl": [[2.087, 2.183], [2.087, 2.148]], "Al–C": [[1.923, 1.928]], "C–H": [[1.09, 1.093], [1.092, 1.094], [1.093, 1.092]]}, "angles_free_and_adsorbed_deg": {"at its bonded Al": [[116.7, 121.2, 122.1], [107.0, 115.9, 122.2]]}, "largest_move_in_the_slab_but_for_H_ang": {"O": 0.58}, "shortest_distance_to_its_periodic_images_ang": 7.82}, "parts_of_the_energy_eV": {"straining_the_slab": 0.49, "straining_the_adsorbate": 0.44, "joining_the_two_in_those_shapes": -2.67}, "rVV10's_term_within_the_whole_eV": -0.21, "bader_charges_e": {"net_on_the_adsorbate's_atoms": 0.06, "at_its_closest_bonds_before_and_after": {"adsorbate Al (which had bonds to 1 C and 2 Cl)": [2.39, 2.46], "surface O (which had bonds to 1 H and 1 Si)": [-1.49, -1.59]}}, "dipole_of_the_free_adsorbate_debye": 2.0, "shift_of_the_vacuum_level_on_adsorption_eV": 0.47, "other_relaxed_structures": [{"binding": "Its Al is bonded to 1 O of the surface. It accepts 2 hydrogen bonds.", "closest_bonds": ["adsorbate Al (which had bonds to 1 C and 2 Cl) to surface O (which had bonds to 1 H and 1 Si), 1.89 Å"], "energy_from_the_same_zero_eV": -1.71}], "structure": {"about": "In Å, from the slab's nearest atom, with z along the outward normal.", "cell_ang": [[12.048, 0.0, 0.0], [-0.184, 12.041, 0.0], [0.0, 0.0, 32.0]], "adsorbate": ["Al 0.49 -0.21 1.80", "C -0.04 -1.98 2.35", "H 0.23 -2.18 3.39", "H 0.46 -2.75 1.74", "H -1.11 -2.13 2.25", "Cl -0.43 1.56 2.61", "Cl 2.63 0.18 1.72"], "nearest_atoms_of_the_slab": ["O 0.00 0.00 0.00", "H 3.57 -1.42 0.39", "H -0.03 2.63 0.58", "H 3.49 1.97 0.41", "H 0.09 1.01 -0.28", "O 0.26 2.40 -0.33", "O 1.24 -1.97 -1.24", "O 3.73 -2.13 -0.25", "Si -0.08 -1.04 -1.27", "O 3.97 2.25 -0.38", "O -1.31 -2.06 -1.11", "O -0.21 -4.53 -1.15", "H 0.69 -4.25 -1.37"]}}, "orbital_levels_from_the_vacuum_eV": {"about": "A thin slab's edges differ from a thick crystal's, and may be those of either face. An empty level within 1.2 eV of the vacuum is left out.", "r²SCAN+rVV10": {"clean_slab_over_the_whole_zone": {"highest_filled": -8.15, "lowest_empty": -1.94}, "free_adsorbate": {"highest_filled": -7.84, "lowest_empty": -1.33}, "with_the_adsorbate_on_the_mesh": {"highest_filled": -7.73, "lowest_empty": -2.34, "shares_of_those_on_the_adsorbate": [0.96, 0.01]}}, "HSE06": {"clean_slab_over_the_whole_zone": {"highest_filled": -9.09, "lowest_empty": -1.75}, "free_adsorbate": {"highest_filled": -8.48, "lowest_empty": -1.29}, "with_the_adsorbate_on_the_mesh": {"highest_filled": -8.38, "lowest_empty": -2.13, "shares_of_those_on_the_adsorbate": [0.96, 0.01]}}}, "runs_below": "They are those on the slab with its adsorbate, and any that ran out of memory. The references' had like inputs, and are left out with their warnings. The first steps were stopped after six on purpose, which the DFT code can call a failure.", "run_times": ["relaxations with a learned potential, and not DFT (108 atoms): 44 s on one shared H100.", "search for poses with the learned potential PET-MAD-S 1.6.0 and D3 (108 atoms): 938 s on 16 vCPUs (AMD EPYC).", "r²SCAN+rVV10 first steps from several poses in the DFT code, 3 runs (108 atoms): 103 to 374 s each on 8 vCPUs (AMD EPYC).", "r²SCAN+rVV10 relaxation, 3 runs (108 atoms): 27 to 117 s each on 8 vCPUs (AMD EPYC).", "run in the DFT code that needed more memory: 102 s on 8 vCPUs (AMD EPYC).", "r²SCAN+rVV10 single point (108 atoms): 171 s on 16 vCPUs (AMD EPYC).", "r²SCAN+rVV10 single point (108 atoms): 85 s on 8 vCPUs (AMD EPYC).", "rev-vdW-DF2 and RPBE single points (108 atoms): 49 s on 8 vCPUs (AMD EPYC).", "HSE06 single point (108 atoms): 13 s on one H200.", "ωB97M-V single point (108 atoms): 17 s on one H200."]}